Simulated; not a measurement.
{"formula": "CsIF4", "space_group": "I4/mcm", "property": "refractive index and optical absorption", "method": {"name": "r²SCAN by independent particles, moved to HSE06's gap, without excitons, local fields, phonons or spin–orbit coupling", "program": "dft", "known_error": "In our tests on 54 crystals with direct gaps over 1.2 eV, it missed the refractive index measured below the gap by 3% on average, while Abbe numbers were about a quarter too high, and absorption near the edge was often only half the measured."}, "notes": ["Local fields, which are strong in a molecule or a molecular ion, would lower the index most along its bonds, and can halve the birefringence. If p, d or f levels of I form a band edge, spin–orbit coupling mixes them, which can brighten a weak or forbidden transition, though not one that parity forbids, and can shrink the spread between polarisations.", "The onsets rest on HSE06's gap, which is too narrow in such halides, and leave out excitons, which lower a real edge and so take back part of that error. In our tests on five, that gap lay from 1.5 eV under the measured edge of absorption to 0.3 above it.", "Coordinates of k are in the reciprocal axes of the conventional cell.", "The remaining notes are on the crystal's structure and ground state.", "The gap of a halide in r²SCAN is typically 25 to 35% too narrow, by our tests."], "caution": "Some of these results are doubtful; see the notes after them.", "values": {"refractive_index_at_long_wavelengths": 1.57, "electronic_permittivity": 2.47, "refractive_index_at_589_nm": 1.59, "refractive_index_at_589_nm_by_polarisation": {"across c": 1.55, "along c": 1.67}, "birefringence_at_long_wavelengths": 0.107, "birefringence_at_589_nm": 0.114, "abbe_number": 38, "onset_of_direct_absorption_at_1_per_μm_eV": 5.05, "onset_above_band_gap_eV": 0.39, "onset_of_direct_absorption_at_10_per_μm_eV": 6.62, "direct_absorption_at_589_nm_per_μm": 0, "efficiency_of_an_ideal_solar_cell_0.5_μm_thick_by_direct_absorption_percent": 0.0}, "structure": {"cell": {"a": 6.83, "c": 12.318}, "sites": [["Cs", "4a", 0, 0, 0.25], ["I", "4d", 0, 0.5, 0], ["F", "16l", 0.1487, 0.6487, 0.1175]], "relaxed_in": "r²SCAN", "starting_structure": "a calculated one, made by putting other elements into a structure from the Materials Project or the Crystallography Open Database and relaxing it with the learned potential PET-OMat"}, "ground_state": {"method": "r²SCAN", "program": "dft", "energy_above_hull_meV_per_atom": 0, "magnetic_order": "none"}, "notes_on_the_results": {"notes": ["Every transition is moved up by 1.05 eV, which makes the least direct gap 4.73 eV, as in HSE06. The band gap in HSE06 is 4.66 eV, and without phonons nothing is absorbed between the two.", "The transition across r²SCAN's least direct gap, at the zone-boundary point k = (0, 0, 1), is forbidden or nearly so: its Kane energy 2|p|²/m is under 0.01 eV. The first transition at that point whose mean Kane energy is 1 eV or more lies 1.64 eV higher.", "Direct absorption that is under 1 per μm, but can still matter in a thick piece, begins at the least direct gap of 4.73 eV.", "Some polarisation reaches 1 per μm at 5.04 eV, and each has done so by 6.36 eV. But they don't all reach it at once until 6.60 eV. By axis, it is first reached at 5.04 eV across c and 6.36 eV along c.", "Up to 12 eV, the mean ε₂, smoothed by 0.1 eV, has peaks of 0.23 at 5.2 eV, 8.5 at 6.9 eV, 1.5 at 8.0 eV and 5.2 at 9.2 eV.", "Spin–orbit coupling, which is left out, narrows the least direct gap by 0.05 eV, and may move the onsets by as much."]}, "run_times": {"this_property": ["HSE06 single point with band energies (12 atoms, 16 k-points, bands at 4 k-points): 8 s on 16 vCPUs (Intel Xeon).", "r²SCAN single point with independent-particle optics (12 atoms, 75 k-points, 108 bands, k·p interpolation between the k-points): 38 s on 4 vCPUs (Intel Xeon).", "r²SCAN single point with independent-particle optics (12 atoms, 75 k-points, 1 k-point for the optics, 28 empty bands): 11 s on 4 vCPUs (Intel Xeon).", "Together these used 5.4 vCPU-minutes."]}}